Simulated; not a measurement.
{"formula": "LiYBe2H8", "space_group": "P-3m1", "property": "refractive index and optical absorption", "method": {"name": "r²SCAN by independent particles, moved to HSE06's gap, without excitons, local fields, phonons or spin–orbit coupling", "program": "dft", "known_error": "In our tests on 54 crystals with direct gaps over 1.2 eV, it missed the refractive index measured below the gap by 3% on average, while Abbe numbers were about a quarter too high, and absorption near the edge was often only half the measured."}, "notes": ["The remaining notes are on the crystal's structure and ground state.", "The gap in r²SCAN is typically 20 to 30% too narrow, by our tests."], "structure": {"cell": {"a": 4.521, "c": 6.379}, "sites": [["Li", "1a", 0, 0, 0], ["Y", "1b", 0, 0, 0.5], ["Be", "2d", "1/3", "2/3", 0.2781], ["H", "2d", "1/3", "2/3", 0.5082], ["H", "6i", 0.1617, 0.8383, 0.2192]], "relaxed_in": "r²SCAN", "starting_structure": "a calculated one from the Alexandria database"}, "values": {"refractive_index_at_long_wavelengths": 1.9, "electronic_permittivity": 3.62, "refractive_index_at_589_nm": 1.96, "refractive_index_at_589_nm_by_polarisation": {"across c": 2.0, "along c": 1.9}, "birefringence_at_long_wavelengths": 0.075, "birefringence_at_589_nm": 0.101, "abbe_number": 20, "onset_of_direct_absorption_at_1_per_μm_eV": 4.52, "onset_above_band_gap_eV": 0.21, "onset_of_direct_absorption_at_10_per_μm_eV": 4.67, "direct_absorption_at_589_nm_per_μm": 0, "efficiency_of_an_ideal_solar_cell_0.5_μm_thick_by_direct_absorption_percent": 0.0}, "ground_state": {"method": "r²SCAN", "program": "dft", "energy_above_hull_meV_per_atom": 28, "magnetic_order": "none"}, "notes_on_the_results": {"notes": ["Every transition is moved up by 0.71 eV, which makes the least direct gap 4.51 eV, as in HSE06. The band gap in HSE06 is 4.31 eV, and without phonons nothing is absorbed between the two.", "The transition across r²SCAN's least direct gap, at A, is allowed: its Kane energy 2|p|²/m is 1.51 eV, as a mean over polarisations (1.9 across c and 0.80 along c). Several states lie at each end, and the Kane energy is summed over those at one end.", "The polarisations' onsets lie close together: their spread, from where one reaches 1 per μm to where all do, is 0.02 eV.", "Up to 12 eV, the mean ε₂, smoothed by 0.1 eV, has peaks of 4.9 at 5.7 eV, 5.1 at 6.6 eV, 3.7 at 8.2 eV and 4.2 at 11.3 eV.", "The onsets share the error of HSE06's gap. In our tests on crystals other than halides to which it gave 4 to 6 eV, HSE06 missed 14 measured band gaps by 0.4 eV on average, nearly always too narrow, and 28 edges of absorption by as much, either way.", "The remaining notes are on the crystal's structure and ground state.", "The crystal's relaxation began in space group P-3 with 12 atoms in the primitive cell, and ended within 0.03 Å of the higher symmetry of space group P-3m1."]}, "run_times": {"this_property": ["HSE06 single point with band energies (12 atoms, 48 k-points, bands at 5 k-points): 5 s on 16 vCPUs (AMD EPYC).", "r²SCAN single point with independent-particle optics (12 atoms, 144 k-points, 47 bands, k·p interpolation between the k-points): 31 s on 4 vCPUs (Intel Xeon).", "r²SCAN single point with independent-particle optics (12 atoms, 144 k-points, 1 k-point for the optics, 24 empty bands): 9 s on 4 vCPUs (Intel Xeon).", "Together these used 4.0 vCPU-minutes."]}}